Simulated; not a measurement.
{"formula": "InSbS", "space_group": "Cm", "property": "band gap under pressure", "method": {"name": "r²SCAN+rVV10, from cells of slightly less and more volume with the shape and atoms relaxed, at 0 K", "program": "dft", "known_error": "In our tests of r²SCAN on nine mostly stiff crystals without moments, the gap's dE/d ln V was on average 1.0 eV from the measured one and its dE/dP 7 meV per GPa, though a soft crystal's error per GPa can be many times that."}, "notes": ["Its molecules, chains or layers are only weakly bound to one another, so the modulus, and any slope per GPa, is rough.", "The slopes leave out spin–orbit coupling, which can change them.", "The remaining notes are on the crystal's structure and ground state.", "Without spin–orbit coupling, a narrow gap in r²SCAN+rVV10 of a compound of Sb, Te, Hg or Tl can be too wide as well as too narrow."], "caution": "Some of these results are doubtful; see the notes after them.", "structure": {"cell": {"a": 12.817, "b": 4.022, "c": 7.246, "beta": 116.95}, "sites": [["In", "2a", 0, 0, 0], ["In", "2a", 0.2284, 0, 0.6379], ["Sb", "2a", 0.2304, 0, 0.0294], ["Sb", "2a", 0.8893, 0, 0.2636], ["S", "2a", 0.4455, 0, 0.7499], ["S", "2a", 0.6428, 0, 0.4222]], "relaxed_in": "r²SCAN+rVV10", "starting_structure": "a calculated one from the Alexandria database"}, "values": {"gap_slope_with_pressure_meV_per_GPa": -22.7, "gap_slope_with_log_volume_eV": 0.72, "least_direct_gap_slope_with_log_volume_eV": 0.1, "hydrostatic_bulk_modulus_GPa": 31.9}, "ground_state": {"method": "r²SCAN+rVV10", "program": "dft", "energy_above_hull_meV_per_atom": 70, "band_gap_eV": 0.97, "band_gap_with_spin_orbit_eV": 0.91, "magnetic_order": "none"}, "notes_on_the_results": {"notes": ["With 2% less and more volume (steps of 0.02 in ln V), and the shape and atoms relaxed, the pressure changes by +0.69 and −0.59 GPa, which is a bulk modulus of 31.9 GPa. Each 1% of volume changes a by 0.23%, b by 0.11% and c by 0.62%, and the angles too.", "The r²SCAN+rVV10 gap changes by −15 meV when squeezed and by +14 meV when stretched, so dE/d ln V is 0.72 eV and dE/dP is −22.7 meV per GPa.", "The least direct gap changes by −2 meV when squeezed and by +3 meV when stretched, so its dE/d ln V is 0.10 eV and its dE/dP is −3.3 meV per GPa.", "A slope of under 1 eV in the volume is within the method's error, so even its sign is unsure.", "The remaining notes are on the crystal's structure and ground state.", "The crystal lies 70 meV per atom above another structure of this formula, one from our own calculations in space group Pnma."]}, "run_times": {"this_property": ["r²SCAN+rVV10 relaxation in a fixed cell, 7 runs (6 atoms, 240 k-points): from 9 s (1 step) to 22 s (6 steps) on 16 vCPUs (AMD EPYC), summing to 1.8 min.", "r²SCAN+rVV10 single point with band energies, 3 runs (6 atoms, 60 k-points): from 13 s (bands at 66 k-points) to 15 s (bands at 65 k-points) on 4 vCPUs (AMD EPYC), summing to 43 s.", "Together these used 31 vCPU-minutes."]}}